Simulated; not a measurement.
{"formula": "Y2Ti2Ge2N", "space_group": "I4/mmm", "property": "surface energy and work function", "of": {"face": "(1 0 3)", "termination": "half a plane of TiN, with Ge at 0.38 Å beneath it as cut"}, "method": {"name": "r²SCAN on a slab", "program": "dft"}, "notes": ["The cut leaves half of one plane on each side, and a face that ends in a whole plane can have very different values.", "The cut breaks 14.9 Y–Ge (2.98 to 3.08 Å), 10.0 Y–Ti (3.26 Å), 5.0 Ti–Ge (2.81 Å), 5.0 Ti–Ti (2.92 Å), 2.5 Ti–N (2.06 Å) and 2.5 Y–N (2.52 Å) bonds per nm², for the two new faces together.", "The slab is bare and stoichiometric. A learned potential (PET-OMat) chose its cut and starting positions, from which r²SCAN relaxed it.", "The remaining notes are on the crystal's structure and ground state.", "r²SCAN can give a metal moments that are too large, or that the real one lacks, and can choose the wrong order."], "caution": "Some of these results are doubtful; see the notes after them.", "structure": {"cell": {"a": 4.123, "c": 15.04}, "sites": [["Y", "4e", 0, 0, 0.1679], ["Ti", "4c", 0, 0.5, 0], ["Ge", "4e", 0, 0, 0.3726], ["N", "2a", 0, 0, 0]], "relaxed_in": "r²SCAN", "starting_structure": "a calculated one from the Alexandria database", "slab": {"atoms": 56, "thickness_A": 12.7, "surface_cell": {"a": 4.12, "b": 19.47, "gamma": 90.0}}}, "values": {"surface_energy_J_per_m2": null, "work_function_eV": null}, "ground_state": {"method": "r²SCAN", "program": "dft", "energy_above_hull_meV_per_atom": 4, "magnetic_order": "ferromagnetic", "kind_of_order_is_decided_in_this_method": false}, "notes_on_the_results": {"notes": ["Those differ slightly, which adds to the error of any difference between the runs, and can by itself fail a check.", "The slab, or the cell that it's set against, may not have kept the crystal's state of spins and orbitals. So its figures are unreliable, and none is given as a value.", "The remaining notes are on the crystal's structure and ground state.", "The magnetic order is undecided, since the lowest states are too close to rank with confidence."], "on_the_method": {"known_error": "None applies, since it gives no value."}}, "run_times": {"this_property": ["The learned potential PET-OMat, first guess at the structure, which DFT may not use (7 atoms): 7 s on 4 vCPUs (AMD EPYC).", "The learned potential PET-OMat, screening and relaxations of candidate slabs, 3 runs (at most 96 atoms): from 25 s (1 face) to 2.6 min (12 faces) on 16 vCPUs, summing to 3.6 min.", "r²SCAN relaxation in a fixed cell, 10 runs (spin-polarised, cell with vacuum): from 33 s (14 atoms, 81 k-points, 6 steps) to 16 min (42 atoms, 25 k-points, 6 steps) on 16 vCPUs, summing to 53 min.", "r²SCAN single point, 13 runs (spin-polarised): from 36 s (14 atoms, 196 k-points, cell with vacuum) to 23 min (28 atoms, 84 k-points, cell with vacuum) on 16 vCPUs (Intel Xeon), summing to 92 min.", "r²SCAN relaxation in a fixed cell (28 atoms, 36 k-points, spin-polarised, cell with vacuum, 6 steps): 50 min on 16 vCPUs (Intel Xeon).", "Together these used 53 vCPU-hours.", "These runs were for 7 cuts of its faces together."]}}